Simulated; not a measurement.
{"formula": "K2Na4Be2O5", "space_group": "P4_2/mnm", "property": "refractive index and optical absorption", "method": {"name": "r²SCAN by independent particles, moved to HSE06's gap, without excitons, local fields, phonons or spin–orbit coupling", "program": "dft", "known_error": "In our tests on 54 crystals with direct gaps over 1.2 eV, it missed the refractive index measured below the gap by 3% on average, while Abbe numbers were about a quarter too high, and absorption near the edge was often only half the measured."}, "notes": ["The onsets rest on HSE06's gap, which is too narrow in such oxides, and leave out excitons, which lower a real edge and so take back some of that error: little of it in MgO, and more than all of it in cubic Li₂O.", "The remaining notes are on the crystal's structure and ground state.", "The gap in r²SCAN is typically 20 to 30% too narrow, by our tests."], "structure": {"cell": {"a": 5.923, "c": 9.948}, "sites": [["K", "4f", 0.32, 0.32, 0], ["Na", "4d", 0, 0.5, 0.25], ["Na", "4e", 0, 0, 0.2256], ["Be", "4g", 0.1873, 0.8127, 0], ["O", "2a", 0, 0, 0], ["O", "8j", 0.2257, 0.2257, 0.3619]], "relaxed_in": "r²SCAN", "starting_structure": "a calculated one from the Materials Project"}, "values": {"refractive_index_at_long_wavelengths": 1.6, "electronic_permittivity": 2.55, "refractive_index_at_589_nm": 1.62, "birefringence_at_long_wavelengths": 0.005, "birefringence_at_589_nm": 0.005, "abbe_number": 37, "onset_of_direct_absorption_at_1_per_μm_eV": 4.63, "onset_above_band_gap_eV": 0.48, "onset_of_direct_absorption_at_10_per_μm_eV": 5.77, "direct_absorption_at_589_nm_per_μm": 0, "efficiency_of_an_ideal_solar_cell_0.5_μm_thick_by_direct_absorption_percent": 0.0}, "ground_state": {"method": "r²SCAN", "program": "dft", "energy_above_hull_meV_per_atom": 0, "magnetic_order": "none"}, "notes_on_the_results": {"notes": ["Every transition is moved up by 0.99 eV, which makes the least direct gap 4.20 eV, as in HSE06. The band gap in HSE06 is 4.14 eV, and without phonons nothing is absorbed between the two.", "The transition across r²SCAN's least direct gap, at Γ, is forbidden or nearly so: its Kane energy 2|p|²/m is under 0.01 eV. The first transition at that point whose mean Kane energy is 1 eV or more lies 0.40 eV higher.", "Direct absorption that is under 1 per μm, but can still matter in a thick piece, begins at the least direct gap of 4.20 eV.", "Some polarisation reaches 1 per μm at 4.62 eV, and at 4.75 eV all of them do, a spread of 0.14 eV. By axis, it is first reached at 4.62 eV across c and 4.75 eV along c.", "Up to 11 eV, the mean ε₂, smoothed, has a peak of 3.2 at 7.9 eV."]}, "run_times": {"this_property": ["HSE06 single point with band energies (26 atoms, 18 k-points, bands at 5 k-points): 21 s on 16 vCPUs (AMD EPYC).", "r²SCAN single point with independent-particle optics, 2 runs (26 atoms, 75 k-points): 19 s (1 k-point for the optics, 41 empty bands) and 5.6 min (76 empty bands) on 4 vCPUs (AMD EPYC).", "Together these used 29 vCPU-minutes."]}}